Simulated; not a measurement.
{"formula": "PbBiO2Cl", "space_group": "Cmcm", "property": "an insulator's quasiparticle gap, as photoemission measures it", "method": {"name": "G₀W₀, starting from the crystal as relaxed in r²SCAN", "program": "dft", "settings": {"start": "PBE"}, "as_run": ["G₀W₀ from PBE, by the DFT code, on the structure that r²SCAN relaxed in the DFT code, with the screening's full dependence on frequency and without spin–orbit coupling or phonons."], "by_quantity": ["band gap, least direct gap: G₀W₀ from PBE"], "in_general": "One step of many-body perturbation theory corrects a starting functional's band edges for screened exchange and correlation. Excitons, phonons and spin–orbit coupling, which usually lower absorption edges, are left out. Started from r²SCAN it averaged 0.1 eV above 24 simple solids' measured gaps, and started from HSE06 0.3, scattering by 0.2. From r²SCAN, shallow filled d levels left gaps too narrow, by 1.4 eV in CuCl and 0.5 in ZnO, probably partly because our basis is incomplete. The DFT code calculates the quasiparticle levels. Our own scripts extrapolate them in plane waves and k-points, interpolate the corrections onto the crystal's denser bands, and for heavy atoms may estimate spin–orbit coupling from its effect in r²SCAN.", "caveats": ["One step of GW depends on its start. From PBE it usually leaves gaps too narrow, most with shallow filled d levels, or where it more than doubles PBE's gap."]}, "notes": ["G₀W₀ from PBE, by the DFT code, on the structure that r²SCAN relaxed in the DFT code, with the screening's full dependence on frequency and without spin–orbit coupling or phonons."], "caution": "Some of these results are doubtful; see the notes after them.", "structure": {"cell": {"a": 5.649, "b": 12.501, "c": 5.592}, "sites": [["Pb", "4c", 0, 0.1064, 0.25], ["Bi", "4c", 0, 0.4118, 0.25], ["O", "8e", 0.2634, 0, 0], ["Cl", "4c", 0, 0.7549, 0.25]], "relaxed_in": "r²SCAN", "starting_structure": "a measured one from the Crystallography Open Database"}, "values": {"band_gap_by_G₀W₀_from_PBE_in_eV": 3.26, "least_direct_gap_by_G₀W₀_from_PBE_in_eV": 3.28, "excess_of_the_least_direct_gap_over_the_band_gap_by_G₀W₀_from_PBE_in_eV": 0.02}, "notes_on_the_results": {"notes": ["Band gap by G₀W₀: 3.26 eV, indirect, from a point near k = (0.12, 0, 0.12) to Γ. At their nearest, the two edges' k-points lie 0.20 Å⁻¹ apart. The least direct gap is 3.28 eV, at Γ. In r²SCAN the valence-band top lies elsewhere, at a point near k = (0.58, 0, 0.42). G₀W₀ puts the band there 0.11 eV below its own top. Here k is in the reciprocal axes of the conventional cell.", "In PBE, G₀W₀'s two edge states lie 2.15 eV apart. With bare exact exchange in place of PBE's exchange and correlation they would lie 9.0 eV apart, so screening takes back 5.8 eV. The quasiparticles' weights Z are 0.76 at the top and 0.82 at the bottom.", "Convergence: 48 k-points, with the screening and the empty bands cut off at 100 eV, give an unconverged 2.83 eV. Extrapolating the mesh, from 27 and 48 points, changes that by 0.00 eV. Extrapolating the basis, by runs with harder PAW files and cutoffs of up to 260 eV on a coarser mesh, and by a remainder that is fitted to higher cutoffs in small cells, changes it by +0.44 eV. An edge lies between the mesh's points, where the correction is interpolated. The numerical error is about ±0.12 eV, mostly from interpolating between the mesh's k-points.", "Spin–orbit coupling narrows r²SCAN's gap by 0.19 eV."], "on_the_method": {"caveats": ["An edge lies between the mesh's points, where the correction is interpolated. The numerical error is about ±0.12 eV, mostly from interpolating between the mesh's k-points."], "uncertainty_of_the_calculation": {"band gap": "0.12 eV"}}}, "run_times": {"this_calculation": ["G₀W₀@PBE quasiparticle energies with their ground state, 4 runs (10 atoms): from 18 s (4 k-points, 496 bands, 100 eV screening cutoff) to 2.4 min (4 k-points, 1,014 bands, 165 eV screening cutoff) on 4 vCPUs, summing to 5.7 min.", "G₀W₀@PBE quasiparticle energies with their ground state, 2 runs (10 atoms): 2.4 min (4 k-points, 1,944 bands, 260 eV screening cutoff) and 2.8 min (48 k-points, 496 bands, 100 eV screening cutoff) on 16 vCPUs (AMD EPYC).", "r²SCAN single point with band energies, 2 runs (10 atoms, 48 k-points): 5 s (bands at 2 k-points) and 6 s (bands at 14 k-points) on 4 vCPUs (AMD EPYC).", "r²SCAN+SOC single point with band energies (10 atoms, 48 k-points, with a search for the band edges over many further k-points): 24 s on 16 vCPUs (AMD EPYC).", "Together these used 1.9 vCPU-hours."]}}